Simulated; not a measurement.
{"material": "In on In₂AsP(001)", "family": "semiconductors under one contact", "design": {"semiconductor": "In2AsP", "face": "(001)", "contact": "In"}, "name": "In on In₂AsP(001)", "semiconductor": "In2AsP", "semiconductor_face": "(001)", "contact": "In", "contact_structure": "body-centred tetragonal", "contact_space_group": "I4/mmm", "spin": "none, so any magnetic order is left out", "terminating_element": null, "segregated_element": null, "method": "Periodic cells of alternating semiconductor and contact, each with two interfaces and its own orientation of the contact, which takes the strain. The learned potential PET-MAD chose each cell's endings and arrangement. Our DFT code then relaxed all but the semiconductor's middle in r²SCAN (PAW, 480 eV). A barrier joins r²SCAN's Fermi level to the bulk's HSE06 band edges through the electrostatic potential in that middle, with spin–orbit coupling in the valence edge. It and the interface energy are means of the cell's two interfaces. The interface energy is against the bulk semiconductor and the strained contact, whose strain energy is the learned potential's, at the chemical potentials given, which are in the middle of any range that is left free, and against the pure element for any added atoms. That with no reservoir has each cell at the potentials that favour it least, of those that the two crystals allow with the difference between the two mixed elements held as given. A relaxation has settled once its forces are under 0.12 eV/Å and the next step promises under 0.03 eV, or once they are under 0.35 eV/Å and two steps have gained under 0.03 eV.", "check_against_measurements": {"summary": "The calculated electron barriers were compared with 84 published values, for cleanly laid metals and a few silicides on 16 semiconductors, and their difference between two semiconductors under one contact was 0.42 eV off (root mean square), or 0.38 eV without two partly finished cases. Diamond, SiC, GaN and ZnO were then set aside, as their barriers had been 0.6 to 1.2 eV off in separate checks of changing the contact, and on the other eleven it was 0.30 eV off, against 0.58 eV for predicting none, with barriers that were 0.16 eV too low on average, and nearly 0.4 eV on ZnS, ZnTe and CdTe. The difference between two contacts on one III–V crystal was worse than predicting none, and so was that between two nitrides or other such compounds on Si or Ge. On Ge, counting a later comparison, six of the seven contacts that were calculated under 0.35 eV measure 0.49 to 0.60. The ordered alloys, InAs, GaSb, AlSb, AlP, BP, BAs, BeTe, CdSe, the polar faces of CdS, compound contacts on any of these but Si and Ge, hole barriers, interface energies and the effect of changing the face are unchecked.", "properties": {"electron barrier": {"bar": "missed, with an error in a change of 0.42 eV, against a bar of 0.40 and 1.50 for predicting no change, once two partly finished cases are counted", "least_change_taken_as_resolved": "0.45 eV"}}, "failed": {"a barrier's change between two contacts on one III–V crystal": "an error in a change of 0.22 eV, against a bar of 0.40 and 0.17 for predicting no change", "a barrier's change between two nitrides or other such compounds on Si or Ge": "an error in a change of 0.36 eV, against a bar of 0.40 and 0.26 for predicting no change"}}, "notes": ["arsenic's chemical potential is against its layers as r²SCAN relaxed them, which lie much further apart than in grey arsenic", "every interface is clean and at 0 K; the search lets the outer 3 to 4 Å of each crystal mix, which for a reactive metal can take up most or all of the contact, as that may be only 11 Å thick", "the search is short and can miss the lowest arrangement, and the barriers have no image lowering or band bending", "the k-mesh is shifted to leave out the zone's centre, so states at a band's very edge aren't sampled; a negative barrier means that the Fermi level lies in the band, and its size is rough", "VASP supplied the band edges' small steps from the k-mesh to the true extrema, and the spin–orbit shift", "the two mixed elements' chemical potentials differ as the energies of formation of InAs and InP do, or as nearly as the contact allows", "In₂AsP is an ordered crystal, which stands for the alloy with equal parts"], "caution": "Some of these results are doubtful; see the notes after them.", "electron_barrier_eV": 0.09, "hole_barrier_eV": 0.66, "hse06_band_gap_eV": 0.75, "interface_energy_J_per_m2": 0.37, "interface_energy_with_no_reservoir_J_per_m2": 0.37, "values_are": "means over the cells", "cells_without_a_result": 0, "barrier_standard_error_eV": 0.07, "barrier_standard_error_is": "from the 0.14 eV by which such a contact's cells usually scatter", "chemical_potentials_against_the_elements_eV": {"In": 0.0, "As": -0.76, "P": -0.74}, "cells": [{"contact_face": "(101)", "contact_strains_percent": [2.9, 0.8], "area_angstrom2": 90.2, "formula": "As25In99P20", "electron_barrier_eV": 0.09, "hole_barrier_eV": 0.67, "interface_energy_J_per_m2": 0.39, "k_mesh": [4, 2, 1], "largest_force_eV_per_angstrom": 0.066, "relaxation_settled": true, "thickest_mixed_layer_angstrom": 0.0, "contact_atoms": 49, "contact_atoms_over_3.6_angstrom_from_the_semiconductors": 36, "structure_from_the_learned_potential": {"lattice_angstrom": [[4.247, 4.248, 0.0], [-12.742, 8.496, 0.0], [-1.523, -0.521, 43.962]], "species": ["In", "In", "In", "In", "In", "In", "In", "In", "In", "In", "In", "In", "In", "In", "In", "In", "In", "In", "In", "In", "In", "In", "As", "As", "As", "As", "As", "In", "In", "In", "In", "In", "P", "P", "P", "P", "P", "In", "In", "In", "In", "In", "As", "As", "As", "As", "As", "In", "In", "In", "In", "In", "P", "P", "P", "P", "P", "In", "In", "In", "In", "In", "As", "As", "As", "As", "As", "In", "In", "In", "In", "In", "P", "P", "P", "P", "P", "In", "In", "In", "In", "In", "As", "As", "As", "As", "As", "In", "In", "In", "In", "In", "P", "P", "P", "P", "P", "In", "In", "In", "In", "In", "As", "As", "As", "As", "As", "In", "In", "In", "In", "In", "In", "In", "In", "In", "In", "In", "In", "In", "In", "In", "In", "In", "In", "In", "In", "In", "In", "In", "In", "In", "In", "In", "In", "In", "In", "In", "In", "In", "In", "In", "In", "In"], "cartesian_positions_angstrom": [[-8.658, 5.125, -16.847], [-8.93, 10.269, -16.906], [-4.09, 5.913, -16.876], [1.773, 4.706, -17.562], [-0.519, 6.895, -17.052], [-1.599, 3.856, -17.552], [0.498, 1.711, -16.712], [-10.437, 7.649, -16.479], [-6.731, 7.735, -15.583], [-2.295, 8.317, -14.888], [2.506, 3.757, -14.765], [-1.835, 4.878, -14.693], [-7.77, 10.605, -14.079], [0.974, 6.371, -14.402], [-8.977, 6.427, -13.976], [-4.487, 6.11, -13.856], [-0.078, 2.37, -13.862], [-4.254, 3.772, -12.036], [-8.471, 12.823, -12.103], [-8.459, 8.599, -12.107], [-4.256, 8.459, -12.138], [-0.012, 4.732, -11.986], [-10.592, 8.514, -10.536], [-2.154, 8.468, -10.538], [2.154, 4.257, -10.525], [-2.147, 4.273, -10.494], [-6.359, 8.484, -10.524], [-6.367, 10.622, -8.958], [-2.148, 6.386, -8.928], [-6.366, 6.358, -8.962], [2.115, 2.133, -8.948], [-2.101, 2.132, -8.945], [-8.495, 6.372, -7.501], [0.0, 6.372, -7.501], [-4.247, 6.372, -7.501], [-8.495, 10.62, -7.501], [0.0, 2.124, -7.501], [-8.495, 8.496, -6.048], [-4.247, 4.248, -6.048], [-4.247, 8.496, -6.048], [0.0, 0.0, -6.048], [0.0, 4.248, -6.048], [-10.618, 8.496, -4.501], [-6.371, 4.248, -4.501], [-6.371, 8.496, -4.501], [2.124, 4.248, -4.501], [-2.124, 4.248, -4.501], [-6.371, 10.62, -2.952], [-2.124, 6.372, -2.952], [-6.371, 6.372, -2.952], [2.124, 2.124, -2.952], [-2.124, 2.124, -2.952], [-8.495, 6.372, -1.5], [0.0, 6.372, -1.5], [-4.247, 6.372, -1.5], [-8.495, 10.62, -1.5], [0.0, 2.124, -1.5], [-8.495, 8.496, -0.047], [-4.247, 4.248, -0.047], [-4.247, 8.496, -0.047], [0.0, 0.0, -0.047], [0.0, 4.248, -0.047], [-10.618, 8.496, 1.5], [-6.371, 4.248, 1.5], [-6.371, 8.496, 1.5], [2.124, 4.248, 1.5], [-2.124, 4.248, 1.5], [-6.371, 10.62, 3.048], [-2.124, 6.372, 3.048], [-6.371, 6.372, 3.048], [2.124, 2.124, 3.048], [-2.124, 2.124, 3.048], [-8.495, 6.372, 4.501], [0.0, 6.372, 4.501], [-4.247, 6.372, 4.501], [-8.495, 10.62, 4.501], [0.0, 2.124, 4.501], [-8.495, 8.496, 5.954], [-4.247, 4.248, 5.954], [-4.247, 8.496, 5.954], [0.0, 0.0, 5.954], [0.0, 4.248, 5.954], [-10.618, 8.496, 7.501], [-6.371, 4.248, 7.501], [-6.371, 8.496, 7.501], [2.124, 4.248, 7.501], [-2.124, 4.248, 7.501], [-6.368, 10.618, 9.044], [-2.137, 6.376, 9.049], [-6.361, 6.371, 9.048], [2.118, 2.125, 9.043], [-2.142, 2.123, 9.041], [-0.016, 2.117, 10.488], [-8.494, 10.606, 10.49], [-8.487, 6.345, 10.498], [-0.013, 6.376, 10.506], [-4.247, 6.384, 10.529], [-0.03, 4.238, 11.933], [-12.747, 8.488, 11.929], [-8.483, 8.472, 11.922], [-4.251, 4.251, 11.961], [-4.248, 8.505, 12.002], [2.101, 4.222, 13.476], [-10.607, 8.438, 13.481], [-2.131, 4.258, 13.547], [-6.404, 8.514, 13.549], [-2.1, 8.487, 13.563], [-10.551, 10.572, 14.997], [-2.114, 2.099, 15.042], [-2.043, 6.365, 15.147], [-6.36, 6.385, 15.095], [-6.514, 10.629, 15.145], [0.054, 1.42, 16.856], [-4.248, 6.698, 17.026], [-8.681, 11.186, 17.108], [-8.523, 6.311, 16.974], [0.102, 6.131, 17.077], [-8.072, 8.668, 18.74], [-0.872, 3.688, 18.596], [-3.838, 4.272, 18.746], [-4.753, 8.681, 19.24], [2.191, 4.72, 18.913], [-10.739, 7.036, 19.229], [-6.314, 6.02, 19.473], [-2.068, 6.802, 19.288], [-10.88, 10.138, 19.216], [-8.54, 9.052, 21.684], [-11.946, 8.344, 21.762], [2.119, 3.068, 21.869], [-1.347, 2.239, 21.355], [-0.299, 5.257, 21.293], [-4.118, 4.385, 21.698], [-3.447, 7.561, 21.912], [-6.591, 6.613, 22.491], [-9.648, 5.843, 22.022], [-10.187, 8.369, 24.33], [-9.554, 11.87, 24.811], [0.142, 2.059, 24.182], [1.146, 5.84, 23.894], [-2.02, 4.885, 23.929], [-5.681, 3.933, 24.292], [-4.536, 7.27, 24.841], [-8.073, 6.296, 25.292], [-7.258, 9.692, 24.516]]}, "structure_relaxed_in_r2scan": {"lattice_angstrom": [[4.247, 4.248, 0.0], [-12.742, 8.496, 0.0], [-1.412, -0.36, 43.933]], "species": ["In", "In", "In", "In", "In", "In", "In", "In", "In", "In", "In", "In", "In", "In", "In", "In", "In", "In", "In", "In", "In", "In", "As", "As", "As", "As", "As", "In", "In", "In", "In", "In", "P", "P", "P", "P", "P", "In", "In", "In", "In", "In", "As", "As", "As", "As", "As", "In", "In", "In", "In", "In", "P", "P", "P", "P", "P", "In", "In", "In", "In", "In", "As", "As", "As", "As", "As", "In", "In", "In", "In", "In", "P", "P", "P", "P", "P", "In", "In", "In", "In", "In", "As", "As", "As", "As", "As", "In", "In", "In", "In", "In", "P", "P", "P", "P", "P", "In", "In", "In", "In", "In", "As", "As", "As", "As", "As", "In", "In", "In", "In", "In", "In", "In", "In", "In", "In", "In", "In", "In", "In", "In", "In", "In", "In", "In", "In", "In", "In", "In", "In", "In", "In", "In", "In", "In", "In", "In", "In", "In", "In", "In", "In", "In"], "cartesian_positions_angstrom": [[-8.677, 4.968, -16.836], [-8.985, 10.211, -16.894], [-4.214, 5.731, -16.893], [1.861, 4.669, -17.609], [-0.397, 6.836, -17.058], [-1.533, 3.851, -17.594], [0.518, 1.639, -16.705], [-10.405, 7.511, -16.501], [-6.774, 7.773, -15.62], [-2.228, 8.232, -15.028], [2.461, 3.688, -14.837], [-1.896, 4.999, -14.758], [-7.727, 10.712, -14.064], [0.973, 6.376, -14.369], [-8.9, 6.467, -13.977], [-4.628, 6.118, -13.869], [-0.193, 2.419, -13.902], [-4.214, 3.782, -12.054], [-8.486, 12.89, -12.096], [-8.467, 8.664, -12.116], [-4.275, 8.46, -12.167], [0.005, 4.679, -12.0], [-10.595, 8.538, -10.527], [-2.139, 8.47, -10.569], [2.15, 4.258, -10.5], [-2.132, 4.286, -10.482], [-6.36, 8.5, -10.518], [-6.366, 10.634, -8.966], [-2.146, 6.404, -8.937], [-6.365, 6.357, -8.977], [2.118, 2.134, -8.94], [-2.1, 2.139, -8.949], [-8.495, 6.372, -7.501], [0.0, 6.372, -7.501], [-4.247, 6.372, -7.501], [-8.495, 10.62, -7.501], [0.0, 2.124, -7.501], [-8.495, 8.496, -6.048], [-4.247, 4.248, -6.048], [-4.247, 8.496, -6.048], [0.0, 0.0, -6.048], [0.0, 4.248, -6.048], [-10.618, 8.496, -4.501], [-6.371, 4.248, -4.501], [-6.371, 8.496, -4.501], [2.124, 4.248, -4.501], [-2.124, 4.248, -4.501], [-6.371, 10.62, -2.952], [-2.124, 6.372, -2.952], [-6.371, 6.372, -2.952], [2.124, 2.124, -2.952], [-2.124, 2.124, -2.952], [-8.495, 6.372, -1.5], [0.0, 6.372, -1.5], [-4.247, 6.372, -1.5], [-8.495, 10.62, -1.5], [0.0, 2.124, -1.5], [-8.495, 8.496, -0.047], [-4.247, 4.248, -0.047], [-4.247, 8.496, -0.047], [0.0, 0.0, -0.047], [0.0, 4.248, -0.047], [-10.618, 8.496, 1.5], [-6.371, 4.248, 1.5], [-6.371, 8.496, 1.5], [2.124, 4.248, 1.5], [-2.124, 4.248, 1.5], [-6.371, 10.62, 3.048], [-2.124, 6.372, 3.048], [-6.371, 6.372, 3.048], [2.124, 2.124, 3.048], [-2.124, 2.124, 3.048], [-8.495, 6.372, 4.501], [0.0, 6.372, 4.501], [-4.247, 6.372, 4.501], [-8.495, 10.62, 4.501], [0.0, 2.124, 4.501], [-8.495, 8.496, 5.954], [-4.247, 4.248, 5.954], [-4.247, 8.496, 5.954], [0.0, 0.0, 5.954], [0.0, 4.248, 5.954], [-10.618, 8.496, 7.501], [-6.371, 4.248, 7.501], [-6.371, 8.496, 7.501], [2.124, 4.248, 7.501], [-2.124, 4.248, 7.501], [-6.377, 10.616, 9.047], [-2.148, 6.375, 9.05], [-6.376, 6.371, 9.054], [2.111, 2.124, 9.048], [-2.144, 2.121, 9.044], [-0.023, 2.111, 10.492], [-8.505, 10.603, 10.492], [-8.504, 6.354, 10.502], [-0.023, 6.375, 10.492], [-4.262, 6.387, 10.525], [-0.042, 4.243, 11.929], [-12.75, 8.478, 11.942], [-8.512, 8.476, 11.945], [-4.271, 4.246, 11.953], [-4.269, 8.509, 12.006], [2.087, 4.213, 13.46], [-10.631, 8.455, 13.51], [-2.151, 4.262, 13.524], [-6.426, 8.519, 13.548], [-2.119, 8.493, 13.549], [-10.645, 10.596, 15.056], [-2.109, 2.092, 15.014], [-2.088, 6.367, 15.145], [-6.324, 6.39, 15.105], [-6.457, 10.628, 15.177], [-0.034, 1.453, 16.988], [-4.254, 6.835, 17.104], [-8.685, 11.156, 17.157], [-8.494, 6.179, 17.041], [0.096, 6.107, 17.044], [-7.966, 8.57, 18.708], [-0.907, 3.776, 18.666], [-3.826, 4.268, 18.638], [-4.89, 8.71, 19.339], [2.151, 4.718, 19.036], [-10.757, 7.068, 19.288], [-6.261, 5.918, 19.634], [-2.097, 6.888, 19.369], [-10.749, 10.137, 19.292], [-8.558, 9.136, 21.641], [-12.036, 8.266, 21.756], [2.048, 3.052, 22.005], [-1.197, 2.343, 21.404], [-0.158, 5.418, 21.229], [-4.017, 4.421, 21.618], [-3.616, 7.523, 21.908], [-6.661, 6.657, 22.592], [-9.665, 5.936, 22.082], [-10.185, 8.459, 24.276], [-9.406, 11.89, 24.832], [0.137, 2.104, 24.286], [1.24, 5.917, 23.865], [-1.883, 4.952, 23.821], [-5.657, 3.927, 24.167], [-4.469, 7.228, 24.855], [-8.12, 6.276, 25.234], [-7.206, 9.605, 24.522]]}}, {"contact_face": "(211)", "contact_strains_percent": [2.5, -6.8], "area_angstrom2": 54.1, "formula": "As15In55P12", "electron_barrier_eV": 0.14, "hole_barrier_eV": 0.61, "interface_energy_J_per_m2": 0.36, "k_mesh": [6, 4, 1], "largest_force_eV_per_angstrom": 0.051, "relaxation_settled": true, "thickest_mixed_layer_angstrom": 0.0, "contact_atoms": 26, "contact_atoms_over_3.6_angstrom_from_the_semiconductors": 18, "structure_from_the_learned_potential": {"lattice_angstrom": [[-4.247, 4.248, 0.0], [-8.495, -4.248, 0.0], [1.385, -0.704, 41.659]], "species": ["In", "In", "In", "In", "In", "In", "In", "In", "In", "In", "In", "As", "As", "As", "In", "In", "In", "P", "P", "P", "In", "In", "In", "As", "As", "As", "In", "In", "In", "P", "P", "P", "In", "In", "In", "As", "As", "As", "In", "In", "In", "P", "P", "P", "In", "In", "In", "As", "As", "As", "In", "In", "In", "P", "P", "P", "In", "In", "In", "As", "As", "As", "In", "In", "In", "In", "In", "In", "In", "In", "In", "In", "In", "In", "In", "In", "In", "In", "In", "In", "In", "In"], "cartesian_positions_angstrom": [[-9.243, 1.558, -16.915], [-10.576, -0.987, -16.067], [-3.688, 0.05, -16.102], [-0.902, 0.571, -14.831], [-6.227, 1.587, -15.261], [-7.365, -1.278, -14.741], [-8.878, 1.838, -13.832], [-3.673, 2.331, -13.67], [-8.525, -0.518, -12.028], [-8.493, -3.565, -11.968], [-4.226, -0.074, -12.113], [-10.628, 0.005, -10.506], [-2.118, -0.006, -10.518], [-6.367, 0.014, -10.555], [-2.154, 2.114, -8.945], [-6.347, -2.091, -8.953], [-6.366, 2.121, -8.957], [-8.495, -2.124, -7.501], [-4.247, -2.124, -7.501], [-4.247, 2.124, -7.501], [-8.495, 0.0, -6.048], [-4.247, 0.0, -6.048], [0.0, 0.0, -6.048], [-10.618, 0.0, -4.501], [-6.371, 0.0, -4.501], [-2.124, 0.0, -4.501], [-2.124, 2.124, -2.952], [-6.371, -2.124, -2.952], [-6.371, 2.124, -2.952], [-8.495, -2.124, -1.5], [-4.247, -2.124, -1.5], [-4.247, 2.124, -1.5], [-8.495, 0.0, -0.047], [-4.247, 0.0, -0.047], [0.0, 0.0, -0.047], [-10.618, 0.0, 1.5], [-6.371, 0.0, 1.5], [-2.124, 0.0, 1.5], [-2.124, 2.124, 3.048], [-6.371, -2.124, 3.048], [-6.371, 2.124, 3.048], [-8.495, -2.124, 4.501], [-4.247, -2.124, 4.501], [-4.247, 2.124, 4.501], [-8.495, 0.0, 5.954], [-4.247, 0.0, 5.954], [0.0, 0.0, 5.954], [-10.618, 0.0, 7.501], [-6.371, 0.0, 7.501], [-2.124, 0.0, 7.501], [-2.127, 2.126, 9.05], [-6.377, -2.127, 9.044], [-6.377, 2.126, 9.041], [-8.495, -2.131, 10.51], [-4.258, 2.125, 10.501], [-8.499, 2.111, 10.498], [-4.264, -0.007, 11.929], [-8.478, -0.007, 11.958], [-0.008, -0.004, 11.964], [-10.604, -0.017, 13.514], [-2.166, -0.024, 13.506], [-6.352, 0.004, 13.554], [-6.361, -2.139, 15.082], [-6.368, 2.132, 15.122], [-10.672, -2.15, 15.07], [-8.512, -2.613, 16.974], [-4.271, 2.849, 16.991], [-8.506, 1.815, 17.109], [-3.95, 0.244, 18.363], [-10.276, -0.282, 18.288], [-6.964, -0.816, 18.842], [-6.242, 2.183, 19.294], [-1.14, 0.971, 19.722], [-2.976, 3.712, 21.106], [-9.335, 1.764, 20.72], [-4.069, 0.788, 21.322], [-7.962, -0.898, 21.838], [-6.669, 2.412, 22.351], [-5.444, 5.255, 22.906], [-5.292, -0.643, 23.7], [-3.775, 2.45, 23.999], [-10.886, 0.906, 23.965]]}, "structure_relaxed_in_r2scan": {"lattice_angstrom": [[-4.247, 4.248, 0.0], [-8.495, -4.248, 0.0], [1.089, -0.787, 41.642]], "species": ["In", "In", "In", "In", "In", "In", "In", "In", "In", "In", "In", "As", "As", "As", "In", "In", "In", "P", "P", "P", "In", "In", "In", "As", "As", "As", "In", "In", "In", "P", "P", "P", "In", "In", "In", "As", "As", "As", "In", "In", "In", "P", "P", "P", "In", "In", "In", "As", "As", "As", "In", "In", "In", "P", "P", "P", "In", "In", "In", "As", "As", "As", "In", "In", "In", "In", "In", "In", "In", "In", "In", "In", "In", "In", "In", "In", "In", "In", "In", "In", "In", "In"], "cartesian_positions_angstrom": [[-9.156, 1.579, -16.952], [-10.547, -0.898, -15.97], [-3.669, 0.071, -16.201], [-1.002, 0.461, -14.881], [-6.256, 1.512, -15.275], [-7.45, -1.411, -14.705], [-8.898, 1.935, -13.892], [-3.725, 2.205, -13.725], [-8.544, -0.487, -12.066], [-8.508, -3.67, -12.056], [-4.222, -0.081, -12.052], [-10.642, 0.013, -10.524], [-2.098, -0.014, -10.5], [-6.396, 0.011, -10.548], [-2.152, 2.123, -8.955], [-6.351, -2.1, -8.96], [-6.363, 2.107, -8.95], [-8.495, -2.124, -7.501], [-4.247, -2.124, -7.501], [-4.247, 2.124, -7.501], [-8.495, 0.0, -6.048], [-4.247, 0.0, -6.048], [0.0, 0.0, -6.048], [-10.618, 0.0, -4.501], [-6.371, 0.0, -4.501], [-2.124, 0.0, -4.501], [-2.124, 2.124, -2.952], [-6.371, -2.124, -2.952], [-6.371, 2.124, -2.952], [-8.495, -2.124, -1.5], [-4.247, -2.124, -1.5], [-4.247, 2.124, -1.5], [-8.495, 0.0, -0.047], [-4.247, 0.0, -0.047], [0.0, 0.0, -0.047], [-10.618, 0.0, 1.5], [-6.371, 0.0, 1.5], [-2.124, 0.0, 1.5], [-2.124, 2.124, 3.048], [-6.371, -2.124, 3.048], [-6.371, 2.124, 3.048], [-8.495, -2.124, 4.501], [-4.247, -2.124, 4.501], [-4.247, 2.124, 4.501], [-8.495, 0.0, 5.954], [-4.247, 0.0, 5.954], [0.0, 0.0, 5.954], [-10.618, 0.0, 7.501], [-6.371, 0.0, 7.501], [-2.124, 0.0, 7.501], [-2.114, 2.124, 9.052], [-6.365, -2.131, 9.043], [-6.363, 2.126, 9.04], [-8.479, -2.15, 10.503], [-4.245, 2.12, 10.495], [-8.484, 2.103, 10.484], [-4.251, -0.015, 11.919], [-8.457, -0.019, 11.941], [0.004, -0.017, 11.973], [-10.574, -0.039, 13.487], [-2.159, -0.043, 13.5], [-6.336, -0.016, 13.539], [-6.296, -2.167, 15.074], [-6.319, 2.111, 15.124], [-10.669, -2.165, 15.076], [-8.449, -2.726, 16.963], [-4.242, 2.786, 17.052], [-8.465, 1.651, 17.172], [-3.883, 0.187, 18.38], [-10.184, -0.501, 18.466], [-6.952, -0.801, 18.735], [-6.314, 2.089, 19.429], [-1.082, 0.794, 19.764], [-2.797, 3.863, 21.26], [-9.357, 2.14, 20.756], [-4.04, 0.944, 21.311], [-8.103, -0.712, 21.807], [-6.652, 2.54, 22.459], [-5.534, 5.42, 22.902], [-5.432, -0.593, 23.655], [-3.907, 2.44, 24.047], [-11.142, 0.996, 24.028]]}}, {"contact_face": "(103)", "contact_strains_percent": [5.3, -3.4], "area_angstrom2": 54.1, "formula": "As15In56P12", "electron_barrier_eV": 0.06, "hole_barrier_eV": 0.69, "interface_energy_J_per_m2": 0.38, "k_mesh": [6, 4, 1], "largest_force_eV_per_angstrom": 0.067, "relaxation_settled": true, "thickest_mixed_layer_angstrom": 0.0, "contact_atoms": 26, "contact_atoms_over_3.6_angstrom_from_the_semiconductors": 19, "structure_from_the_learned_potential": {"lattice_angstrom": [[4.247, 4.248, 0.0], [-8.495, 4.248, 0.0], [-2.92, -0.142, 42.19]], "species": ["In", "In", "In", "In", "In", "In", "In", "In", "In", "In", "In", "As", "As", "As", "In", "In", "In", "P", "P", "P", "In", "In", "In", "As", "As", "As", "In", "In", "In", "P", "P", "P", "In", "In", "In", "As", "As", "As", "In", "In", "In", "P", "P", "P", "In", "In", "In", "As", "As", "As", "In", "In", "In", "P", "P", "P", "In", "In", "In", "As", "As", "As", "In", "In", "In", "In", "In", "In", "In", "In", "In", "In", "In", "In", "In", "In", "In", "In", "In", "In", "In", "In", "In"], "cartesian_positions_angstrom": [[-1.828, 2.375, -16.532], [-4.769, 3.776, -16.378], [-7.582, 4.954, -16.386], [1.42, 3.802, -15.036], [-1.759, 5.216, -14.916], [-4.508, 6.529, -14.635], [-3.57, 2.527, -13.775], [-0.522, 1.686, -13.783], [-0.021, 4.229, -12.159], [-4.233, 4.81, -12.048], [-4.245, 7.976, -11.963], [-6.342, 4.246, -10.531], [-2.109, 4.295, -10.525], [2.082, 4.216, -10.525], [-2.096, 6.39, -8.934], [-6.398, 6.362, -8.941], [-2.127, 2.129, -8.976], [-4.247, 2.124, -7.501], [-4.247, 6.372, -7.501], [0.0, 2.124, -7.501], [-4.247, 4.248, -6.048], [0.0, 0.0, -6.048], [0.0, 4.248, -6.048], [-6.371, 4.248, -4.501], [2.124, 4.248, -4.501], [-2.124, 4.248, -4.501], [-2.124, 6.372, -2.952], [-6.371, 6.372, -2.952], [-2.124, 2.124, -2.952], [-4.247, 2.124, -1.5], [-4.247, 6.372, -1.5], [0.0, 2.124, -1.5], [-4.247, 4.248, -0.047], [0.0, 0.0, -0.047], [0.0, 4.248, -0.047], [-6.371, 4.248, 1.5], [2.124, 4.248, 1.5], [-2.124, 4.248, 1.5], [-2.124, 6.372, 3.048], [-6.371, 6.372, 3.048], [-2.124, 2.124, 3.048], [-4.247, 2.124, 4.501], [-4.247, 6.372, 4.501], [0.0, 2.124, 4.501], [-4.247, 4.248, 5.954], [0.0, 0.0, 5.954], [0.0, 4.248, 5.954], [-6.371, 4.248, 7.501], [2.124, 4.248, 7.501], [-2.124, 4.248, 7.501], [-2.124, 6.375, 9.041], [-6.382, 6.37, 9.05], [-2.124, 2.123, 9.044], [-4.245, 6.349, 10.496], [-4.249, 2.146, 10.497], [-0.011, 2.107, 10.516], [-0.024, 4.266, 11.915], [-4.243, 4.254, 11.982], [-4.249, 8.454, 11.955], [2.084, 4.221, 13.483], [-2.099, 4.278, 13.558], [-6.373, 4.216, 13.538], [-1.963, 2.1, 15.021], [-1.986, 6.376, 15.168], [1.891, 2.109, 15.066], [-4.376, 6.945, 16.798], [-0.096, 1.368, 17.122], [-4.021, 2.212, 17.064], [-2.727, 4.79, 18.135], [-6.051, 5.842, 19.012], [0.144, 3.908, 18.696], [-3.376, 7.606, 19.721], [-1.61, 1.184, 19.814], [-4.552, 2.768, 20.038], [-1.711, 4.178, 21.296], [-4.514, 5.466, 21.762], [1.202, 2.866, 21.548], [1.05, 5.861, 22.848], [-1.885, 7.207, 22.888], [3.902, 4.457, 22.656], [-0.466, 3.124, 24.197], [-3.122, 4.721, 24.52], [-6.076, 6.114, 24.477]]}, "structure_relaxed_in_r2scan": {"lattice_angstrom": [[4.247, 4.248, 0.0], [-8.495, 4.248, 0.0], [-2.482, 0.163, 42.272]], "species": ["In", "In", "In", "In", "In", "In", "In", "In", "In", "In", "In", "As", "As", "As", "In", "In", "In", "P", "P", "P", "In", "In", "In", "As", "As", "As", "In", "In", "In", "P", "P", "P", "In", "In", "In", "As", "As", "As", "In", "In", "In", "P", "P", "P", "In", "In", "In", "As", "As", "As", "In", "In", "In", "P", "P", "P", "In", "In", "In", "As", "As", "As", "In", "In", "In", "In", "In", "In", "In", "In", "In", "In", "In", "In", "In", "In", "In", "In", "In", "In", "In", "In", "In"], "cartesian_positions_angstrom": [[-1.971, 2.427, -16.539], [-4.873, 3.841, -16.26], [-7.836, 4.796, -16.542], [1.57, 3.818, -15.358], [-1.728, 5.128, -15.017], [-4.538, 6.44, -14.413], [-3.52, 2.29, -13.867], [-0.347, 1.966, -13.916], [0.012, 4.24, -12.09], [-4.239, 4.531, -12.129], [-4.225, 8.24, -12.08], [-6.349, 4.249, -10.532], [-2.128, 4.299, -10.518], [2.144, 4.231, -10.508], [-2.109, 6.394, -8.94], [-6.384, 6.362, -8.949], [-2.125, 2.142, -8.975], [-4.247, 2.124, -7.501], [-4.247, 6.372, -7.501], [0.0, 2.124, -7.501], [-4.247, 4.248, -6.048], [0.0, 0.0, -6.048], [0.0, 4.248, -6.048], [-6.371, 4.248, -4.501], [2.124, 4.248, -4.501], [-2.124, 4.248, -4.501], [-2.124, 6.372, -2.952], [-6.371, 6.372, -2.952], [-2.124, 2.124, -2.952], [-4.247, 2.124, -1.5], [-4.247, 6.372, -1.5], [0.0, 2.124, -1.5], [-4.247, 4.248, -0.047], [0.0, 0.0, -0.047], [0.0, 4.248, -0.047], [-6.371, 4.248, 1.5], [2.124, 4.248, 1.5], [-2.124, 4.248, 1.5], [-2.124, 6.372, 3.048], [-6.371, 6.372, 3.048], [-2.124, 2.124, 3.048], [-4.247, 2.124, 4.501], [-4.247, 6.372, 4.501], [0.0, 2.124, 4.501], [-4.247, 4.248, 5.954], [0.0, 0.0, 5.954], [0.0, 4.248, 5.954], [-6.371, 4.248, 7.501], [2.124, 4.248, 7.501], [-2.124, 4.248, 7.501], [-2.125, 6.373, 9.047], [-6.387, 6.368, 9.056], [-2.124, 2.118, 9.051], [-4.252, 6.335, 10.494], [-4.25, 2.131, 10.497], [-0.012, 2.079, 10.519], [-0.033, 4.244, 11.914], [-4.252, 4.242, 11.992], [-4.238, 8.428, 11.976], [2.074, 4.175, 13.471], [-2.105, 4.283, 13.554], [-6.367, 4.156, 13.552], [-2.001, 2.081, 14.971], [-1.983, 6.339, 15.262], [1.865, 2.056, 15.079], [-4.398, 6.834, 16.842], [-0.198, 1.242, 17.092], [-3.945, 2.104, 17.147], [-2.93, 4.672, 18.368], [-6.169, 5.788, 18.979], [0.048, 3.79, 18.647], [-3.479, 7.643, 19.71], [-1.762, 1.281, 19.796], [-4.779, 2.659, 20.162], [-1.67, 4.108, 21.332], [-4.391, 5.507, 21.655], [1.296, 2.981, 21.51], [1.018, 5.928, 22.869], [-1.878, 7.729, 23.105], [3.845, 4.506, 22.527], [-0.319, 3.02, 24.076], [-2.841, 5.113, 24.415], [-5.78, 6.358, 24.555]]}}, {"contact_face": "(001)", "contact_strains_percent": [3.6, 3.5], "area_angstrom2": 90.2, "formula": "As25In98P20", "electron_barrier_eV": 0.09, "hole_barrier_eV": 0.66, "interface_energy_J_per_m2": 0.35, "k_mesh": [4, 4, 1], "largest_force_eV_per_angstrom": 0.048, "relaxation_settled": true, "thickest_mixed_layer_angstrom": 0.0, "contact_atoms": 48, "contact_atoms_over_3.6_angstrom_from_the_semiconductors": 32, "structure_from_the_learned_potential": {"lattice_angstrom": [[-8.495, 4.248, 0.0], [-4.247, -8.496, 0.0], [0.202, 3.631, 43.23]], "species": ["In", "In", "In", "In", "In", "In", "In", "In", "In", "In", "In", "In", "In", "In", "In", "In", "In", "In", "In", "In", "In", "As", "As", "As", "As", "As", "In", "In", "In", "In", "In", "P", "P", "P", "P", "P", "In", "In", "In", "In", "In", "As", "As", "As", "As", "As", "In", "In", "In", "In", "In", "P", "P", "P", "P", "P", "In", "In", "In", "In", "In", "As", "As", "As", "As", "As", "In", "In", "In", "In", "In", "P", "P", "P", "P", "P", "In", "In", "In", "In", "In", "As", "As", "As", "As", "As", "In", "In", "In", "In", "In", "P", "P", "P", "P", "P", "In", "In", "In", "In", "In", "As", "As", "As", "As", "As", "In", "In", "In", "In", "In", "In", "In", "In", "In", "In", "In", "In", "In", "In", "In", "In", "In", "In", "In", "In", "In", "In", "In", "In", "In", "In", "In", "In", "In", "In", "In", "In", "In", "In", "In", "In", "In"], "cartesian_positions_angstrom": [[-2.364, -3.428, -16.997], [-7.86, 2.173, -16.759], [-8.435, -5.258, -16.678], [-9.369, -2.076, -16.782], [-4.587, -7.387, -16.731], [-6.497, -0.855, -16.48], [-3.428, 0.015, -16.355], [-5.445, -4.246, -16.278], [-10.565, -4.012, -14.649], [-1.476, -1.579, -14.506], [-6.332, 1.353, -14.2], [-4.683, -2.103, -14.177], [-10.615, -0.501, -14.294], [-7.534, -6.393, -14.004], [-7.873, -1.901, -13.861], [-4.562, -6.572, -13.815], [-8.473, -4.288, -12.182], [-8.502, 0.616, -12.125], [-4.261, -4.113, -12.051], [-8.505, 3.758, -12.07], [-4.265, -0.072, -12.076], [-10.59, -4.276, -10.566], [-10.593, 0.048, -10.529], [-6.398, -4.237, -10.505], [-6.406, 0.005, -10.517], [-2.131, -0.015, -10.504], [-6.356, 2.124, -8.946], [-10.614, -2.125, -8.987], [-6.37, -6.373, -8.949], [-6.377, -2.107, -8.941], [-2.136, -2.115, -8.92], [-8.495, -6.372, -7.501], [-8.495, -2.124, -7.501], [-4.247, -6.372, -7.501], [-4.247, -2.124, -7.501], [-8.495, 2.124, -7.501], [-8.495, -4.248, -6.048], [-8.495, 0.0, -6.048], [-4.247, -4.248, -6.048], [-4.247, 0.0, -6.048], [0.0, 0.0, -6.048], [-10.618, -4.248, -4.501], [-10.618, 0.0, -4.501], [-6.371, -4.248, -4.501], [-6.371, 0.0, -4.501], [-2.124, 0.0, -4.501], [-6.371, 2.124, -2.952], [-10.618, -2.124, -2.952], [-6.371, -6.372, -2.952], [-6.371, -2.124, -2.952], [-2.124, -2.124, -2.952], [-8.495, -6.372, -1.5], [-8.495, -2.124, -1.5], [-4.247, -6.372, -1.5], [-4.247, -2.124, -1.5], [-8.495, 2.124, -1.5], [-8.495, -4.248, -0.047], [-8.495, 0.0, -0.047], [-4.247, -4.248, -0.047], [-4.247, 0.0, -0.047], [0.0, 0.0, -0.047], [-10.618, -4.248, 1.5], [-10.618, 0.0, 1.5], [-6.371, -4.248, 1.5], [-6.371, 0.0, 1.5], [-2.124, 0.0, 1.5], [-6.371, 2.124, 3.048], [-10.618, -2.124, 3.048], [-6.371, -6.372, 3.048], [-6.371, -2.124, 3.048], [-2.124, -2.124, 3.048], [-8.495, -6.372, 4.501], [-8.495, -2.124, 4.501], [-4.247, -6.372, 4.501], [-4.247, -2.124, 4.501], [-8.495, 2.124, 4.501], [-8.495, -4.248, 5.954], [-8.495, 0.0, 5.954], [-4.247, -4.248, 5.954], [-4.247, 0.0, 5.954], [0.0, 0.0, 5.954], [-10.618, -4.248, 7.501], [-10.618, 0.0, 7.501], [-6.371, -4.248, 7.501], [-6.371, 0.0, 7.501], [-2.124, 0.0, 7.501], [-6.373, 2.125, 9.048], [-10.643, -2.121, 9.044], [-6.374, -6.376, 9.051], [-6.373, -2.123, 9.035], [-2.121, -2.123, 9.044], [-8.505, -2.086, 10.472], [-4.249, 2.094, 10.504], [-8.498, 2.147, 10.513], [-4.248, -2.157, 10.489], [-4.256, -6.399, 10.535], [-8.503, -4.224, 11.873], [-8.481, 0.026, 11.948], [-4.26, -0.054, 11.947], [-4.257, -4.264, 11.962], [-4.26, -8.506, 12.021], [-10.563, -4.28, 13.52], [-6.372, 0.012, 13.534], [-6.419, -4.248, 13.478], [-2.114, -4.228, 13.522], [-2.166, -0.048, 13.573], [-5.743, 2.118, 15.106], [-10.439, -2.123, 15.053], [-6.952, -6.365, 15.025], [-6.506, -2.138, 15.08], [-2.19, -2.158, 15.199], [-4.358, -2.929, 17.022], [-8.264, 1.684, 16.904], [-4.459, -5.966, 16.752], [-10.935, -4.188, 17.286], [-5.079, 0.108, 17.352], [-7.612, -4.742, 17.559], [-8.482, -1.503, 17.224], [-6.103, -8.467, 17.523], [-3.064, -1.798, 19.673], [-2.367, -4.761, 19.007], [-6.273, -2.608, 19.481], [-8.334, 3.473, 19.832], [-7.377, 0.427, 19.599], [-5.215, -6.128, 19.725], [-4.178, 1.733, 19.784], [-9.531, -3.368, 19.823], [-9.575, 1.484, 21.965], [-6.209, 2.591, 22.023], [-11.57, -2.633, 22.073], [-8.447, -1.392, 21.994], [-5.15, -0.639, 21.83], [-2.125, 0.507, 21.998], [-7.398, -4.61, 21.894], [-4.192, -3.932, 21.812], [-10.564, -0.562, 24.463], [-7.125, 0.513, 24.322], [-8.414, 3.645, 24.11], [-9.49, -3.682, 24.421], [-6.367, -2.654, 24.17], [-3.279, -1.807, 24.186], [-4.227, 1.674, 24.429], [-5.434, -5.826, 24.263]]}, "structure_relaxed_in_r2scan": {"lattice_angstrom": [[-8.495, 4.248, 0.0], [-4.247, -8.496, 0.0], [0.137, 3.6, 43.25]], "species": ["In", "In", "In", "In", "In", "In", "In", "In", "In", "In", "In", "In", "In", "In", "In", "In", "In", "In", "In", "In", "In", "As", "As", "As", "As", "As", "In", "In", "In", "In", "In", "P", "P", "P", "P", "P", "In", "In", "In", "In", "In", "As", "As", "As", "As", "As", "In", "In", "In", "In", "In", "P", "P", "P", "P", "P", "In", "In", "In", "In", "In", "As", "As", "As", "As", "As", "In", "In", "In", "In", "In", "P", "P", "P", "P", "P", "In", "In", "In", "In", "In", "As", "As", "As", "As", "As", "In", "In", "In", "In", "In", "P", "P", "P", "P", "P", "In", "In", "In", "In", "In", "As", "As", "As", "As", "As", "In", "In", "In", "In", "In", "In", "In", "In", "In", "In", "In", "In", "In", "In", "In", "In", "In", "In", "In", "In", "In", "In", "In", "In", "In", "In", "In", "In", "In", "In", "In", "In", "In", "In", "In", "In", "In"], "cartesian_positions_angstrom": [[-2.298, -3.389, -17.066], [-7.889, 2.159, -16.798], [-8.354, -5.127, -16.732], [-9.394, -2.129, -16.695], [-4.39, -7.466, -16.752], [-6.39, -1.045, -16.562], [-3.466, 0.118, -16.48], [-5.274, -4.357, -16.384], [-10.574, -4.253, -14.58], [-1.592, -1.509, -14.551], [-6.44, 1.105, -14.282], [-4.657, -2.18, -14.162], [-10.623, -0.472, -14.306], [-7.702, -6.333, -14.042], [-7.804, -1.837, -13.887], [-4.724, -6.623, -13.892], [-8.48, -4.203, -12.168], [-8.506, 0.608, -12.083], [-4.269, -4.215, -12.066], [-8.478, 3.705, -12.112], [-4.291, -0.071, -12.105], [-10.607, -4.255, -10.553], [-10.607, 0.024, -10.519], [-6.402, -4.241, -10.506], [-6.401, 0.022, -10.495], [-2.12, -0.01, -10.555], [-6.349, 2.142, -8.946], [-10.618, -2.13, -8.973], [-6.369, -6.391, -8.964], [-6.377, -2.106, -8.946], [-2.141, -2.104, -8.946], [-8.495, -6.372, -7.501], [-8.495, -2.124, -7.501], [-4.247, -6.372, -7.501], [-4.247, -2.124, -7.501], [-8.495, 2.124, -7.501], [-8.495, -4.248, -6.048], [-8.495, 0.0, -6.048], [-4.247, -4.248, -6.048], [-4.247, 0.0, -6.048], [0.0, 0.0, -6.048], [-10.618, -4.248, -4.501], [-10.618, 0.0, -4.501], [-6.371, -4.248, -4.501], [-6.371, 0.0, -4.501], [-2.124, 0.0, -4.501], [-6.371, 2.124, -2.952], [-10.618, -2.124, -2.952], [-6.371, -6.372, -2.952], [-6.371, -2.124, -2.952], [-2.124, -2.124, -2.952], [-8.495, -6.372, -1.5], [-8.495, -2.124, -1.5], [-4.247, -6.372, -1.5], [-4.247, -2.124, -1.5], [-8.495, 2.124, -1.5], [-8.495, -4.248, -0.047], [-8.495, 0.0, -0.047], [-4.247, -4.248, -0.047], [-4.247, 0.0, -0.047], [0.0, 0.0, -0.047], [-10.618, -4.248, 1.5], [-10.618, 0.0, 1.5], [-6.371, -4.248, 1.5], [-6.371, 0.0, 1.5], [-2.124, 0.0, 1.5], [-6.371, 2.124, 3.048], [-10.618, -2.124, 3.048], [-6.371, -6.372, 3.048], [-6.371, -2.124, 3.048], [-2.124, -2.124, 3.048], [-8.495, -6.372, 4.501], [-8.495, -2.124, 4.501], [-4.247, -6.372, 4.501], [-4.247, -2.124, 4.501], [-8.495, 2.124, 4.501], [-8.495, -4.248, 5.954], [-8.495, 0.0, 5.954], [-4.247, -4.248, 5.954], [-4.247, 0.0, 5.954], [0.0, 0.0, 5.954], [-10.618, -4.248, 7.501], [-10.618, 0.0, 7.501], [-6.371, -4.248, 7.501], [-6.371, 0.0, 7.501], [-2.124, 0.0, 7.501], [-6.358, 2.123, 9.058], [-10.636, -2.122, 9.047], [-6.38, -6.374, 9.059], [-6.37, -2.125, 9.039], [-2.117, -2.127, 9.044], [-8.5, -2.098, 10.473], [-4.245, 2.11, 10.527], [-8.495, 2.126, 10.502], [-4.245, -2.171, 10.482], [-4.253, -6.385, 10.52], [-8.484, -4.205, 11.922], [-8.485, 0.008, 11.955], [-4.248, -0.071, 11.94], [-4.266, -4.267, 11.982], [-4.256, -8.51, 11.978], [-10.594, -4.261, 13.508], [-6.364, -0.01, 13.514], [-6.4, -4.242, 13.536], [-2.116, -4.257, 13.533], [-2.141, -0.047, 13.533], [-5.739, 2.121, 15.038], [-10.672, -2.143, 15.108], [-6.955, -6.406, 15.039], [-6.464, -2.11, 15.156], [-2.057, -2.161, 15.167], [-4.216, -2.815, 17.089], [-8.177, 1.609, 16.904], [-4.552, -5.804, 16.833], [-10.744, -4.255, 17.333], [-5.221, 0.172, 17.34], [-7.545, -4.585, 17.48], [-8.602, -1.451, 17.201], [-6.248, -8.48, 17.47], [-3.111, -1.752, 19.755], [-2.383, -4.835, 19.236], [-6.311, -2.515, 19.549], [-8.375, 3.529, 19.701], [-7.37, 0.501, 19.671], [-5.27, -6.161, 19.754], [-4.104, 1.73, 19.752], [-9.491, -3.371, 19.92], [-9.56, 1.428, 21.891], [-6.214, 2.648, 21.931], [-11.595, -2.661, 22.06], [-8.326, -1.404, 22.046], [-5.13, -0.535, 21.879], [-2.044, 0.414, 22.045], [-7.389, -4.605, 21.93], [-4.221, -3.894, 21.845], [-10.511, -0.62, 24.354], [-7.1, 0.554, 24.349], [-8.365, 3.545, 24.166], [-9.569, -3.681, 24.467], [-6.292, -2.64, 24.298], [-3.145, -1.874, 24.203], [-4.208, 1.651, 24.324], [-5.482, -5.801, 24.274]]}}], "notes_on_the_results": {"notes": ["at electron barriers under 0.10 eV the Fermi level is inside r²SCAN's own conduction band, whose electrons may hold the barrier up", "in cell 1 the thin contact has sheared, changed its structure or lost its order, as most atoms in its middle have left its crystal's sites, and the interface energy includes what that gained", "the learned potential has this contact's own cell up to 4% from r²SCAN's, so its choice of cells, and the strain energy that the interface energy rests on, are less sure", "along (001) this ordered alloy is a stack of pure planes, and the search tried only three of each face's four endings, so which parent compound's layer meets the contact, and a surplus of up to a plane, may come from that limit or from only a slight preference"]}, "run_times": ["structure search with the learned potential PET-MAD, 8 runs (82 to 147 atoms): 546 to 804 s each on 16 vCPUs (AMD EPYC).", "r²SCAN relaxation in our DFT code, 4 runs (82 to 144 atoms): 111 to 469 s each on 16 vCPUs (AMD EPYC, Intel Xeon).", "r²SCAN single point in our DFT code (144 atoms): 260 s on 60 vCPUs (Intel Xeon).", "r²SCAN single point in our DFT code, 2 runs (82 to 83 atoms): 120 to 187 s each on 16 vCPUs (AMD EPYC).", "r²SCAN single point in our DFT code (143 atoms): 198 s on 60 vCPUs (Intel Xeon)."]}